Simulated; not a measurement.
{"formula": "Ni4PdPt4", "space_group": "I4/mmm", "property": "band gap", "method": {"name": "HSE06, without phonons or spin–orbit coupling", "program": "dft", "known_error": "In our tests HSE06 closed several narrow gaps, of up to 0.3 eV, and an optical one of 0.75 eV. A zero can also be false where the real crystal has a lower symmetry."}, "notes": ["The remaining notes are on the crystal's structure and ground state.", "r²SCAN can give a metal moments that are too large, or that the real one lacks, and can choose the wrong order."], "values": {"band_gap_eV": 0.0}, "structure": {"cell": {"a": 7.942, "c": 3.847}, "sites": [["Ni", "8i", 0.3443, 0, 0], ["Pd", "2a", 0, 0, 0], ["Pt", "8h", 0.3289, 0.3289, 0]], "relaxed_in": "r²SCAN", "starting_structure": "a calculated one from the Alexandria database"}, "ground_state": {"method": "r²SCAN", "program": "dft", "energy_above_hull_meV_per_atom": 56, "band_gap_eV": 0.0, "band_gap_with_spin_orbit_eV": 0.0, "magnetic_order": "ferromagnetic"}, "notes_on_the_results": {"notes": ["Neither spin has a gap at the Fermi level in HSE06."]}, "run_times": {"this_property": ["HSE06 single point with band energies (9 atoms, 192 k-points, bands at 8 k-points, spin-polarised): 1.9 min on 16 vCPUs (Intel Xeon).", "HSE06 single point (9 atoms, 192 k-points, spin-polarised): 46 s on 16 vCPUs (Intel Xeon).", "Together these used 43 vCPU-minutes."]}}